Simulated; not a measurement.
{"formula": "CaAgAuAl2", "space_group": "Imm2", "property": "relaxed structure and formation energy", "method": {"name": "r²SCAN", "program": "our DFT code", "known_error": "On alloys and other crystals with few anions or none in our tests, it missed measured formation enthalpies by 0.05 eV per atom and volumes by 1.5% on average. Its competing phases and elements may have used any of our builds. Put on one zero, their energies agreed within 0.13 meV per atom in nine of ten, but about one magnetic run in fifty ended in another state."}, "notes": ["A learned potential took the relaxation's first steps, and DFT finished it. No distortion of lower symmetry was looked for, except any that an order of spins or orbitals brings, so the crystal may be unstable against one.", "The values with spin–orbit coupling rest on a further run, with no atom moved. All the others leave it out. In our tests on six compounds, our DFT code and VASP differed by 0.01 eV per atom on average in the coupling's effect on the formation energy.", "The hull is built from a list of measured and predicted phases of these elements, in the same method. Most of those were relaxed by a learned potential and then loosely by DFT, which in a few left the potential's cell as it was.", "In our tests the cohesive energies of 22 transition metals missed by 0.4 eV per atom on average, and a compound carries its elements' errors in proportion.", "The states at the Fermi level are averaged over about 0.1 eV.", "A label such as Al1 counts that element's sites, in the structure's order.", "The formation energy is relative to fcc Ca, fcc Ag, fcc Au and fcc Al.", "Our list of phases has no other structure of this formula, so none was compared."], "values": {"formation_energy_eV_per_atom": -0.423, "energy_above_hull_meV_per_atom": 99, "cohesive_energy_eV_per_atom": 3.54, "band_gap_eV": 0.0, "states_at_fermi_level_per_eV_per_atom": 0.45, "unenhanced_sommerfeld_coefficient_mJ_per_K2_per_mol_of_atoms": 1.06, "density_g_per_cm3": 6.46, "volume_Å3_per_atom": 20.51, "magnetic_order": "none", "formation_energy_with_spin_orbit_eV_per_atom": -0.437, "band_gap_with_spin_orbit_eV": 0.0, "states_at_fermi_level_with_spin_orbit_per_eV_per_atom": 0.45, "dimensions_of_bonding": 3, "is_polar": true, "nearest_neighbours_Å": {"Au–Al": 2.49, "Ag–Al": 2.55, "Ca–Au": 3.16}, "neighbours": {"Ca": "4 Au at 3.16 Å, 8 Al (4 at 3.26, 2 at 3.57 and 2 at 3.64 Å) and 4 Ag (2 at 3.56 and 2 at 3.64 Å)", "Ag": "6 Al (2 at 2.55 and 4 at 2.96 Å), 2 Au at 2.83 Å and 4 Ca (2 at 3.56 and 2 at 3.64 Å)", "Au": "3 Al (1 at 2.49 and 2 at 2.65 Å), 2 Ag at 2.83 Å and 4 Ca at 3.16 Å", "Al1": "1 Au at 2.49 Å, 2 Ag at 2.55 Å, 2 Al at 2.73 Å and 4 Ca at 3.26 Å", "Al2": "2 Au at 2.65 Å, 2 Al at 2.73 Å, 4 Ag at 2.96 Å and 4 Ca (2 at 3.57 and 2 at 3.64 Å)"}, "lowest_mixture_of_other_formulas": [{"formula": "Ca2Au3Al4", "space_group": "Pnma", "share_of_atoms": 0.6, "formation_energy_eV_per_atom": -0.687, "structure_is_by_analogy": true}, {"formula": "CaAg3Al2", "space_group": "Cmmm", "share_of_atoms": 0.4, "formation_energy_eV_per_atom": -0.275, "structure_is_by_analogy": true}], "energy_above_that_mixture_meV_per_atom": 99}, "structure": {"cell": {"a": 4.036, "b": 4.329, "c": 11.739}, "sites": [["Ca", "2a", 0, 0, 0], ["Ag", "2b", 0, 0.5, 0.2498], ["Au", "2a", 0, 0, 0.4046], ["Al", "2a", 0, 0, 0.6168], ["Al", "2b", 0, 0.5, 0.7585]], "relaxed_in": "r²SCAN", "before_relaxation": {"source": "a calculated one from the Alexandria database", "space_group": "Imm2", "cell": {"a": 4.144, "b": 4.355, "c": 11.66}, "sites": [["Ca", "2a", 0, 0, 0], ["Ag", "2b", 0, 0.5, 0.2445], ["Au", "2a", 0, 0, 0.4014], ["Al", "2a", 0, 0, 0.6153], ["Al", "2b", 0, 0.5, 0.7568]]}}, "notes_on_the_results": {"notes": ["No lower state came from starting with parallel spins."]}, "run_times": {"relaxation_and_ground_state": ["The learned potential PET-MAD, first guess at the structure, which DFT may not use (5 atoms): 13 s on 4 vCPUs (AMD EPYC).", "Our DFT code, r²SCAN single point, 5 runs (5 atoms): from 6 s (120 k-points, spin-polarised) to 27 s (864 k-points) on 4 vCPUs, summing to 76 s.", "Our DFT code, r²SCAN relaxation (5 atoms, 392 k-points, 6 steps): 17 s on 4 vCPUs (AMD EPYC).", "Our DFT code, r²SCAN relaxation (5 atoms, 864 k-points, 7 steps): 14 s on 16 vCPUs (AMD EPYC).", "Our DFT code, r²SCAN single point with band energies (5 atoms, 480 k-points, bands at 331 k-points): 31 s on 4 vCPUs (Intel Xeon).", "Our DFT code, r²SCAN single point with density of states (5 atoms, 243 k-points, 1,944-point k-mesh for the density of states): 11 s on 4 vCPUs (AMD EPYC).", "Our DFT code, r²SCAN+SOC single point with density of states (5 atoms, 243 k-points, 1,944-point k-mesh for the density of states): 29 s on 16 vCPUs (AMD EPYC).", "Together these used 21 vCPU-minutes."]}}